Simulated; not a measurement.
{"formula": "Rb3LiTh2Te6", "space_group": "C2/m", "property": "Bader charges", "method": {"name": "r²SCAN+rVV10, with Bader's analysis of the density", "program": "our DFT code", "known_error": "In our tests on over 100 crystals, our DFT code's and VASP's mean charges of an element differed by 0.01 e in the median, and by about 0.3 e at most, in perchlorates, where our DFT code's match a calculation with all the electrons."}, "notes": ["A Bader charge is not an oxidation state: in a salt it's usually smaller, and in an alloy it also counts how the atoms share the space.", "Our own script averages the atoms' charges, and gives any maximum of the density on a bond between two like atoms of a non-metal or metalloid to those atoms.", "The values leave out spin–orbit coupling.", "The remaining notes are on the crystal's structure and ground state.", "The gap in r²SCAN+rVV10 is typically 20 to 30% too narrow, by our tests.", "With spin–orbit coupling a gap in r²SCAN+rVV10 is usually too narrow, so it needn't be nearer the real one than the gap without."], "structure": {"cell": {"a": 7.954, "b": 13.781, "c": 8.805, "beta": 107.43}, "sites": [["Rb", "2a", 0, 0, 0], ["Rb", "4g", 0, 0.3375, 0], ["Li", "2d", 0, 0.5, 0.5], ["Th", "4h", 0, 0.1671, 0.5], ["Te", "4i", 0.2292, 0, 0.7025], ["Te", "8j", 0.2383, 0.3301, 0.7053]], "relaxed_in": "r²SCAN+rVV10", "starting_structure": "a calculated one from the Alexandria database"}, "values": {"mean_charges_e": {"Rb": 0.78, "Li": 0.92, "Th": 2.08, "Te": -1.24}, "mean_basin_volumes_Å3": {"Rb": 30.0, "Li": 4.8, "Th": 24.2, "Te": 52.9}}, "ground_state": {"method": "r²SCAN+rVV10", "program": "our DFT code", "energy_above_hull_meV_per_atom": 11, "magnetic_order": "none"}, "run_times": {"this_property": ["Our DFT code, r²SCAN+rVV10 single point with Bader charges (12 atoms, 100 k-points): 20 s on 16 vCPUs (Intel Xeon)."]}}